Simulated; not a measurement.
{"formula": "Ga2O3", "space_group": "Pbcn", "property": "point defect", "of": {"defect": "Cl on O's site", "site": ["O", "8d", 0.1538, 0.3925, 0.3971]}, "method": {"name": "r²SCAN supercell at one k-point, searched from several starting structures in PBEsol, relaxed in VASP, given its energies by single points in our DFT code, corrected for its size, and set against HSE06's band edges", "program": "VASP 6.6.1 for the supercells' structures, with our DFT code for their energies, our DFT code for the band edges and the permittivity, and pydefect 0.10.1 for the correction", "known_error": "Twenty donors' levels were 0.15 eV from measured ones on average, but the seven deeper than 0.1 eV were 0.4 off and the worst 1.4; formation energies were 0.5 eV off for Schottky and Frenkel pairs, nearly all in halides, and a like calculation of neutral oxygen vacancies was 0.8 eV off. All those tests but the oxygen vacancies' had VASP's energies for the supercells, and not our DFT code's. The cells weren't relaxed again in our DFT code, which would usually change the energies only slightly."}, "notes": ["Charges from +1 to −1 were calculated, in a supercell of 80 atoms whose images lie 10.0 Å apart. There, at one mean-value k-point, away from Γ, VASP relaxed eleven defect structures with PBEsol, and then, with r²SCAN, the best at each charge that the defect held. A relaxation stops, often at its first step in the second functional, once it is predicted to gain under 4 meV more in the first or 8 meV in the second, and that gain is counted. One that runs out of steps may have up to 50 meV left. The size correction (after Kumagai and Oba) uses a static permittivity of 13.2 to 19.3 by axis. Of two sites it is on the one that is lowest at a charge of +1, by 0.44 eV in PBEsol. Its other charges were started only there, and on another site its levels may differ.", "The remaining notes are on the crystal's structure and ground state.", "The gap in r²SCAN is typically 20 to 30% too narrow, by our tests."], "caution": "Some of these results are doubtful; see the notes after them.", "values": {"host_band_gap_eV": 4.3, "stable_charges": [1, 0], "further_charges_may_be_stable": true, "transition_levels": [{"charges": "+1/0", "above_valence_band_eV": 4.28, "below_conduction_band_eV": 0.01, "kind": "shallow donor"}], "formation_energy_with_fermi_level_at_valence_band_top_eV": {"+1": -0.46, "0": 3.83}, "formation_energy_with_fermi_level_in_mid_gap_eV": 1.69, "growth_for_these_energies": {"favours_the_defect": "most", "chemical_potentials_from_elements_at_0_K_eV": {"Cl": -1.74, "O": -2.97}, "in_equilibrium_with": ["solid GaO from our own calculations", "solid GaOCl from the Materials Project"]}}, "structure": {"cell": {"a": 7.351, "b": 4.996, "c": 5.11}, "sites": [["Ga", "8d", 0.1138, 0.2473, 0.0286], ["O", "4c", 0, 0.9525, 0.25], ["O", "8d", 0.1538, 0.3925, 0.3971]], "relaxed_in": "r²SCAN", "starting_structure": "a calculated one from the Materials Cloud three-dimensional crystals database, as copied in the data set Massive Atomic Diversity"}, "ground_state": {"method": "r²SCAN", "program": "our DFT code", "energy_above_hull_meV_per_atom": 77, "magnetic_order": "none"}, "notes_on_the_results": {"notes": ["Aligned by the mean electrostatic potential, HSE06's valence-band top lies 0.80 eV below r²SCAN's, and its conduction-band bottom 0.26 eV above r²SCAN's, whose gap is 3.24 eV with the supercell's settings. Unless it is said below, a deep level stays put while those edges move, so its depth changes by that edge's shift.", "The formation energies and levels are from single points in our DFT code with r²SCAN, at the same k-point, on the structures that VASP relaxed: the perfect cell's and the defect's at a charge of +1. The elements' energies are our DFT code's too, as the chemical potentials are. The structures, the spins, the orbitals that decide which states count and the band masses are VASP's. So are r²SCAN's own gap and band edges above.", "The level (+1/0) is shallow: no deeper state of its electron was found by a search that began in PBEsol, and a hydrogen-like model with a calculated band mass of 0.24 free-electron masses binds it by roughly 0.013 eV.", "At a charge of +1, it has 4 Ga at 2.23 to 2.39 Å and 2 O at 2.66 Å, where O had 4 Ga at 1.94 to 2.13 Å and 2 O at 2.58 to 2.67 Å.", "At a charge of −1 the extra electrons spread widely from each of the search's usual starting structures that settled in PBEsol, whose conduction band lies too low. So four distorted starting structures were relaxed again at a k-point where that band lies 1.06 eV higher. None gave a settled structure with those electrons localised in the gap. A DX centre isn't ruled out.", "Cl₂ and O₂ are taken as no richer than at 1000 K and 1 bar, and all else is at 0 K. With the Fermi level less than 0.46 eV above the valence-band top its energy is below zero, so it would form until it had pushed the Fermi level back. The supercell's shape and volume were held, and the strain around this Cl reaches its images, so the formation energies may be too high or too low.", "Only the nearest neighbours are listed, so longer bonds may be left out. HSE06 often makes so wide a gap too narrow, by a few tenths of an eV or, in the widest, by over 2 eV, so levels may lie further from one edge or both than is given, and one just inside the true gap may be missed. The edges' error also passes into the formation energies of charged states, and of those with a shallow or localised carrier.", "The remaining notes are on the crystal's structure and ground state.", "The crystal lies 77 meV per atom above another structure of this formula, a measured one (COD 2004987) in space group C2/m."]}, "run_times": {"this_property": ["Our DFT code, r²SCAN single point (20 atoms, 75 k-points): 8 s on 4 vCPUs (AMD EPYC).", "Our DFT code, HSE06 single point with band energies (20 atoms, 36 k-points, bands at 4 k-points): 67 s on 16 vCPUs (AMD EPYC).", "Our DFT code, r²SCAN single point with band energies (20 atoms, 96 k-points, bands at 4 k-points): 11 s on 4 vCPUs (AMD EPYC).", "Our DFT code, r²SCAN DFPT Γ-point phonons, permittivity and Born charges with their ground state (20 atoms, 75 k-points, further k-points of its own for the field's response): 37 s on 16 vCPUs (AMD EPYC).", "pydefect, finite-size charge corrections, 10 runs: 2 to 3 s each on 4 vCPUs (AMD EPYC), summing to 21 s.", "Our DFT code, r²SCAN single point, 2 runs (80 atoms, 1 k-point): 21 s and 29 s (charged cell) on 4 vCPUs (Intel Xeon).", "Its runs, timed or not, include those on the perfect crystal, and any on an element, but not those behind its hull of competing phases."]}}